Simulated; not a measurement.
{"formula": "ScMnGa", "space_group": "Imma", "property": "altermagnetism and spin splitting", "method": {"name": "r²SCAN", "program": "The DFT code and BoltzTraP2 26.3.1", "known_error": "Its classing of a given order agreed with a second analysis for all 137 antiferromagnets in our tests, and r²SCAN overstated the largest splitting by 40% in the one metal that we set against photoemission (Yang et al., arXiv:2405.12575)."}, "notes": ["The remaining notes are on the crystal's structure and ground state.", "r²SCAN can give a metal moments that are too large, or that the real one lacks, and can choose the wrong order.", "r²SCAN's large moments on Mn made several metals' volumes over 5% too large in our tests."], "caution": "The crystal's structure or ground state is in some doubt; see the notes after the results.", "values": {"is_altermagnet": true, "largest_spin_moment_within_a_sphere_μB": 3.5, "wave_type": "d", "mean_splitting_in_the_top_1_eV_of_filled_states_eV": 0.202, "mean_splitting_in_the_bottom_1_eV_of_empty_states_eV": 0.16, "largest_splitting_in_those_filled_states_eV": 1.29, "largest_spin_polarisation_of_a_current_percent": 52, "is_clearly_below_other_sorts_of_order": null, "best_other_order_less_best_altermagnet_meV_per_magnetic_atom": 35}, "structure": {"cell": {"a": 5.162, "b": 5.383, "c": 7.402}, "sites": [["Sc", "4e", 0, 0.25, 0.6227], ["Mn", "4c", 0.25, 0.25, 0.25], ["Ga", "4a", 0, 0, 0]], "relaxed_in": "r²SCAN", "starting_structure": "a calculated one from the Alexandria database"}, "ground_state": {"method": "r²SCAN", "program": "dft", "energy_above_hull_meV_per_atom": 35, "magnetic_order": "antiferromagnetic"}, "notes_on_the_results": {"notes": ["In the calculated order, spins are opposed in all of the Mn–Mn pairs at 2.58 Å. The real crystal's pattern can be another.", "It is an altermagnet, of d-wave type. No translation or inversion takes one spin's atoms to the other's, but a twofold rotation does. So the two spins' bands are split, with a sign that changes across two surfaces through Γ. Of the orders that were searched, the best that isn't an altermagnet lies 35 meV per Mn higher. An order that alternates from cell to cell is no altermagnet. For each of the 4 distinct ways to double the cell, the one that is most like this order was also run, with no atom moved from this order's own relaxed structure. The lowest of those, which alternates across the (011) planes, lies 36 meV per Mn higher. The energy that is given for the best other order counts the lowest of the doubled cells too.", "The splittings leave out spin–orbit coupling, and are between each band and the same band of the other spin at its k-point. A mean splitting is over a mesh of 1,009 k-points that is skewed to keep off the planes where symmetry allows no splitting. The largest splitting found in the top 1 eV of the filled states is 1.29 eV, between −0.73 and +0.56 eV from the Fermi level, at the zone-boundary point k = (0.5, 0, 0.5). Bands are paired in order of energy, which understates a splitting where they cross. By BoltzTraP2, at 300 K and with one relaxation time for both spins, a current is polarised by up to 52%, one way roughly along [3 0 2] and the other way roughly along [3 0 −2]. Here k is in the reciprocal axes of the conventional cell.", "The remaining notes are on the crystal's structure and ground state.", "The crystal lies 35 meV per atom above another structure of this formula, one from our own calculations in space group P-62m."]}, "run_times": {"this_property": ["r²SCAN single point with band energies (6 atoms, 10×10×10 k-mesh, bands at 504 k-points, spin-polarised): 22 s on 16 vCPUs (AMD EPYC).", "BoltzTraP2, band interpolation and Boltzmann transport for one spin (6 atoms, 5 bands, 518 irreducible k-points): 5 s on 16 vCPUs (AMD EPYC).", "r²SCAN single point, 2 runs (spin-polarised): 23 s (6 atoms, 384 k-points) and 38 s (12 atoms, 192 k-points) on 4 vCPUs (AMD EPYC).", "r²SCAN single point, 3 runs (12 atoms, 192 k-points, spin-polarised): 14 to 25 s each on 16 vCPUs (AMD EPYC), summing to 61 s.", "Together these used 28 vCPU-minutes."]}}